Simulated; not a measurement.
{"film": "amorphous In–Zn oxide (In:Zn = 2:1)", "defect": "an added O₂ molecule", "method": "Plane-wave PAW DFT in our DFT code, at the one k-point (¼, ¼, ¼) and at the film's own fixed lattice. r²SCAN found the structures, with the middle of a smooth cutoff at 330 eV in the searches and then at 540 eV. HSE06, DD-PBE0 and HISS are single points at those structures, at 510 eV. DD-PBE0 has 1/ε∞ = 0.246 of exact exchange, by the film's calculated ε∞, and HISS is a double range-separated hybrid. An even number of electrons was relaxed without spin, and then tested for a lower magnetic state in r²SCAN, but not in the hybrids. \"HSE06, relaxed\" is no single point, but has each structure converged again in HSE06. At each charge DFT relaxed starting structures about the site. Where a first round of those gave a form of the wanted sort, with an even number of electrons, a learned potential proposed more. The lowest form of that sort was taken, which needn't be the lowest in the cell. Where hops were searched, it then settled, step by step, into any lower minimum that it reaches with its charge kept, either over less than 0.2 eV or, if that minimum is no hop away, by a way no higher than its lowest hop. The film wasn't annealed about it. The two added O stay bonded: as a molecule at 0, a superoxide at −1 and a peroxide at −2. Unlike other even forms, the molecule was relaxed with spin, as a triplet, and has to keep at least 1.4 of its spin of 2 on its own atoms. Two separate added O may lie lower, and so may the charge −4, as two oxide ions. The first starts lay within about 3.5 Å of the chosen O, and were followed wherever they relaxed to. No dispersion correction was added, which would lower a molecule's energy in the film. Its turning and rattling are treated as harmonic vibrations, which is crude in a wide void. A hop moves the defect by over 1.5 Å, or changes which anions are bonded to each other. It keeps its charge all the way, and in r²SCAN has a barrier back of at least 0.15 eV. Ways on which the charge leaves for a band weren't aimed at, and don't count. A hop may only cross the void that it's in, and leaving that can take several times as much, so the lowest doesn't show how mobile it is. It starts beside its cell's widest void, so the barriers to leaving that are probably higher than those between narrower places. Only the triplet's moves to other voids were aimed at, and at most sites only to those in which the molecule has at least 1.6 of its spin. That shuts out narrow voids, and any where it shares its spin with the film's O. A way counts if it keeps 1.4 at every minimum, though it may have less at a saddle. Splitting, or bonding to the film's O as a singlet, may be easier. A hop's barrier is r²SCAN's highest saddle over the start, with no zero-point energy or correction for images. Where it has several, those within 0.1 eV of that one were tested too, and some lower ones, as where its prefactor is large. Its rate adds the waiting time over any of them that lengthens the wait by a quarter or more in some method. An untested one may still be the slowest. A rate is along that one way, and counts no time in any minimum but the start. A hop's end may fall further. A single hop may be undone, so these aren't the activation energies of diffusion. Rates are from harmonic transition-state theory with quantum modes and no thermal expansion, times Skodje and Truhlar's tunnelling factor for a parabolic barrier. A prefactor is one saddle's rate divided by exp(−barrier/kT), so it includes the zero-point energy, which the barrier leaves out. Every method's rate has r²SCAN's prefactor, in which any other mode within 15 cm⁻¹ of zero counts as 15. A hop is a site's lowest of its sort in r²SCAN, even where the defect would sooner ionise. A site has no value where none of that sort was converged, and may have none where its search suggests a lower one, so those that have one needn't be typical. Nor has it one in a method in which the hop is shallow, with a filled level at its start or a counted saddle over the conduction edge or within 0.3 eV of it. Of a site's hops that end with the same sort of bonds among anions, only the lowest counts, and none does where a lower way was left unjoined. Two sites that lead to one form and hop count once. Each quantity is over the sites that have it in all the methods shown, if there are at least four, and a method that lacks over a fifth of its sites isn't shown. Any groups are by the metals about the defect's anion at the start.", "film's_making": "The film is modelled by 8 cubic, periodic and stoichiometric cells of 168 atoms, with no surface and no hydrogen of their own. A learned potential cooled each from a melt, at 30 K/ps from 1,900 to 700 K, at no pressure. Most compositions were cooled more slowly, but those like this one then tend to crystallise. r²SCAN relaxed the cells to zero pressure, though a cube keeps a shear stress of about 1 GPa, and aged them: it put a vacancy (neutral, and +2) or a proton at each O, or a hydride beside each metal atom, relaxed, undid that and relaxed again, and kept any form that was over 0.04 eV lower with no O–O or metal–metal bond. A wider search can still find lower ones. A sputtered or ALD film isn't made so, and its structure may differ.", "known_errors": {"hops": "At 14 sites of seven such defects in two compositions, r²SCAN's search was repeated with about twice the starts and paths. Two, of F and Cl in an O's place, found lower starts and hadn't ended. Of the others' 14 lowest barriers, eight stayed within 0.05 eV, and six fell, by 3 to 23%, so a lower hop is often missed. Converged again in cells four times as large, in r²SCAN at the lower cutoff, 13 barriers moved by 0.06 eV (root mean square; 4% of their mean), and one of them by about 20%. Another, which moves 26 atoms, didn't converge there. At the same structures, 94 r²SCAN barriers, none of them O₂'s, differed in VASP by 0.05 eV (root mean square; 4% of their mean), and the oxide ion's by 9%. Against the RPA at the same structures, 131 barriers of F, Cl, N₂ and the oxide ion differed by 8% in r²SCAN, 4% in HSE06, 5% in DD-PBE0 and 14% in HISS (root mean squares, over their mean of 1.3 eV). These defects' prefactors weren't tested, and nor was the harmonic approximation."}, "lab_check": {"hops": "We know of no measured barrier or rate that is surely this defect's, so these values are unchecked."}, "density_g/cm³": 6.48, "sites": "8 in 8 cells, each an O that was chosen beside its cell's widest void", "sites_at_which_a_hop_was_found,_by_charge": {"0": 3}}